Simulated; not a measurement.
{"formula": "K6CdBr8", "space_group": "Fm-3m", "property": "effective masses", "method": {"name": "r²SCAN+rVV10 without spin–orbit coupling or phonons, as the bare bands' conductivity masses, averaged over each edge's carriers at 300 K", "program": "The DFT code and BoltzTraP2 26.3.1", "known_error": "We have no test on bands as narrow as its holes', whose masses depend strongly on the functional, and whose real carriers often hop as small polarons, while in our tests the electrons' masses of 12 semiconductors were 8% off HSE06's."}, "notes": ["The distance to the next band is the least at one k-point, among the states within 0.1 eV of the edge.", "The remaining notes are on the crystal's structure and ground state.", "The gap of a halide in r²SCAN+rVV10 is typically 25 to 35% too narrow, by our tests."], "structure": {"cell": {"a": 12.948}, "sites": [["K", "24d", 0, 0.25, 0.25], ["Cd", "4a", 0, 0, 0], ["Br", "8c", 0.25, 0.25, 0.25], ["Br", "24e", 0.2177, 0, 0]], "relaxed_in": "r²SCAN+rVV10", "starting_structure": "a calculated one, made by putting other elements into a structure from the Materials Project or the Crystallography Open Database and relaxing it with the learned potential PET-OMat"}, "values": {"electron_mass_mₑ": 0.52, "electron_density_of_states_mass_mₑ": 0.51, "effective_density_of_conduction_states_at_300_K_per_cm3": 9.1e+18, "conduction_bottom_at": "Γ", "distance_to_the_next_conduction_band_eV": 1.8, "hole_mass_mₑ": 7.9, "hole_density_of_states_mass_mₑ": 12, "effective_density_of_valence_states_at_300_K_per_cm3": 1.1e+21, "valence_top_at": "X", "distance_to_the_next_valence_band_eV": 0.0}, "ground_state": {"method": "r²SCAN+rVV10", "program": "dft", "energy_above_hull_meV_per_atom": 18, "magnetic_order": "none"}, "run_times": {"this_property": ["r²SCAN+rVV10 single point with band energies (15 atoms, 16 k-points, bands at 10 k-points): 14 s on 4 vCPUs (Intel Xeon).", "r²SCAN+rVV10 single point with band energies, 4 runs (15 atoms, 16 k-points): from 7 s (bands at 34 k-points) to 37 s (bands at 320 k-points) on 16 vCPUs (Intel Xeon), summing to 73 s.", "BoltzTraP2, band interpolation and Boltzmann transport (15 atoms, 12 bands, 81 irreducible k-points): 5 s on 4 vCPUs (AMD EPYC).", "Together these used 21 vCPU-minutes."]}}